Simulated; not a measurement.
{"formula": "DyIrGe", "space_group": "Pnma", "property": "Bader charges", "method": {"name": "r²SCAN, with Bader's analysis of the density", "program": "our DFT code", "known_error": "In our tests on ten compounds of lanthanides with 4f in the core, our DFT code's charge on the lanthanide was 0.03 to 0.08 e higher than VASP's, and no other element's differed by more."}, "notes": ["A Bader charge is not an oxidation state: in a salt it's usually smaller, and in an alloy it also counts how the atoms share the space.", "Our own script averages the atoms' charges, and gives any maximum of the density on a bond between two like atoms of a non-metal or metalloid to those atoms.", "Electrons between the atoms, as in an electride, count as an atom's unless the density has a maximum there.", "The values leave out spin–orbit coupling.", "The remaining notes are on the crystal's structure and ground state.", "Dy is calculated as trivalent, with its 4f electrons held in the core, so their moment and levels are left out. Its PAW file is pslibrary's, regenerated with an added f projector that was set by agreement with VASP.", "The ground state's values with spin–orbit coupling are our DFT code's without it, plus the changes that VASP finds in r²SCAN, since our DFT code can't add it with our PAW files that hold 4f electrons in the core."], "values": {"mean_charges_e": {"Dy": 1.61, "Ir": -1.4, "Ge": -0.21}, "mean_basin_volumes_Å3": {"Dy": 15.6, "Ir": 23.3, "Ge": 16.7}}, "structure": {"cell": {"a": 6.861, "b": 4.289, "c": 7.561}, "sites": [["Dy", "4c", 0.0034, 0.25, 0.1922], ["Ir", "4c", 0.1598, 0.25, 0.5657], ["Ge", "4c", 0.2929, 0.25, 0.8904]], "relaxed_in": "r²SCAN", "starting_structure": "a calculated one from the Materials Project"}, "ground_state": {"method": "r²SCAN", "program": "our DFT code", "energy_above_hull_meV_per_atom": 0, "magnetic_order_without_4f_moments": "none"}, "run_times": {"this_property": ["Our DFT code, r²SCAN single point with Bader charges (12 atoms, 400 k-points): 16 s on 16 vCPUs (AMD EPYC)."]}}